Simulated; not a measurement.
{"formula": "DyHo2YN4", "space_group": "P2/m", "property": "refractive index and optical absorption", "method": {"name": "r²SCAN by independent particles, moved to HSE06's gap, without excitons, local fields, phonons or spin–orbit coupling", "program": "our DFT code", "known_error": "We have no test with 4f electrons held in the core, and in our tests on 54 other crystals with direct gaps over 1.2 eV, it missed the refractive index measured below the gap by 3% on average."}, "notes": ["The onsets share the error of HSE06's gap. In our tests on six semiconductors with 4f electrons in the core, HSE06's gap was narrower than the measured one, mostly an edge of absorption, by 0.35 eV on average and by up to 0.6.", "The remaining notes are on the crystal's structure and ground state.", "Dy and Ho are calculated as trivalent, with their 4f electrons held in the core, so those moments and levels are left out. Their PAW files are pslibrary's, regenerated with an added f projector that was set by agreement with VASP."], "caution": "Some of these results are doubtful; see the notes after them.", "structure": {"cell": {"a": 5.967, "b": 3.445, "c": 5.967, "beta": 109.47}, "sites": [["Dy", "1a", 0, 0, 0], ["Ho", "1f", 0, 0.5, 0.5], ["Ho", "1g", 0.5, 0, 0.5], ["Y", "1e", 0.5, 0.5, 0], ["N", "2m", 0.2492, 0, 0.7482], ["N", "2n", 0.2504, 0.5, 0.2517]], "relaxed_in": "r²SCAN", "starting_structure": "a calculated one from the Alexandria database"}, "values": {"refractive_index_at_long_wavelengths": 3.02, "electronic_permittivity": 9.15, "refractive_index_at_589_nm": 2.95, "birefringence_at_long_wavelengths": 0.002, "birefringence_at_589_nm": 0.003, "abbe_number": null, "onset_of_direct_absorption_at_1_per_μm_eV": 1.28, "onset_above_band_gap_eV": 0.34, "onset_of_direct_absorption_at_10_per_μm_eV": 1.43, "direct_absorption_at_589_nm_per_μm": 20, "efficiency_of_an_ideal_solar_cell_0.5_μm_thick_by_direct_absorption_percent": 22.0}, "ground_state": {"method": "r²SCAN", "program": "our DFT code", "energy_above_hull_meV_per_atom": 2, "magnetic_order_without_4f_moments": "none"}, "notes_on_the_results": {"notes": ["Every transition is moved up by 0.49 eV, which makes the least direct gap 0.93 eV, as in HSE06. That is also its band gap.", "The transition across r²SCAN's least direct gap, at Γ, is weak: its Kane energy 2|p|²/m is 0.01 eV, as a mean over polarisations. That is summed over the 3 transitions within about 0.03 eV of the lowest. The first transition at that point whose mean Kane energy is 1 eV or more lies 0.40 eV higher.", "Direct absorption that is under 1 per μm, but can still matter in a thick piece, begins at the least direct gap of 0.93 eV.", "Up to 8 eV, the mean ε₂, smoothed by 0.1 eV, has a peak of 5.9 at 1.7 eV.", "Light of 589 nm lies above the direct gap, so the index there is the real part of a complex one, which we haven't tested and which can change fast with the wavelength. The mean index doesn't rise from 656 nm to 486, where it is 3.09 and 2.75, so it has no Abbe number.", "Sunlight (AM1.5G) offers 51.7 mA/cm² above the band gap of 0.93 eV, of which a film 500 nm thick on a mirror, with no reflection at its front, absorbs 37.4. With only the radiative loss of a perfect absorber with that gap, a film's efficiency would be 22.0%. That is as uncertain as the absorption near the edge.", "The shift exceeds the gap that it corrects, so the strength of the absorption near the edge is uncertain. The 4f electrons of Dy and Ho are held in the core, so every transition from or to them is missing, and the real crystal can absorb light below these onsets.", "The remaining notes are on the crystal's structure and ground state.", "In r²SCAN, a gap as narrow as this crystal's is often half the real one, or less."]}, "run_times": {"this_property": ["Our DFT code, HSE06 single point with band energies (8 atoms, 128 k-points, bands at 2 k-points): 70 s on 16 vCPUs (Intel Xeon).", "Our DFT code, r²SCAN single point with independent-particle optics (8 atoms, 250 k-points, 78 bands, k·p interpolation between the k-points): 80 s on 4 vCPUs (Intel Xeon).", "Our DFT code, r²SCAN single point with independent-particle optics (8 atoms, 250 k-points, 1 k-point for the optics, 30 empty bands): 23 s on 4 vCPUs (Intel Xeon).", "Together these used 26 vCPU-minutes."]}}